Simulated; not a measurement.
{"formula": "RbPb2Cl5", "space_group": "P2_1/c", "property": "an insulator's quasiparticle gap, as photoemission measures it", "method": {"name": "a repeat of G₀W₀, starting from the crystal as relaxed in r²SCAN+rVV10", "program": "VASP 6.6.1", "settings": {"start": "r²SCAN"}, "as_run": ["VASP couldn't repeat G₀W₀ from r²SCAN. Its runs for the basis gave no result. GW on this cell needed more memory than we give it."], "the_first_calculation_in_general": "One step of many-body perturbation theory corrects a starting functional's band edges for screened exchange and correlation. Excitons, phonons and spin–orbit coupling, which usually lower absorption edges, are left out. Started from r²SCAN it averaged 0.1 eV above 24 simple solids' measured gaps, and started from HSE06 0.3, scattering by 0.2. From r²SCAN, shallow filled d levels left gaps too narrow, by 1.4 eV in CuCl and 0.5 in ZnO, probably partly because our basis is incomplete. Our DFT code calculates the quasiparticle levels. Our own scripts extrapolate them in plane waves and k-points, interpolate the corrections onto the crystal's denser bands, and for heavy atoms may estimate spin–orbit coupling from its effect in r²SCAN."}, "values": {}, "structure": {"cell": {"a": 8.969, "b": 7.933, "c": 12.452, "beta": 90.12}, "sites": [["Rb", "4e", 0.0097, 0.0602, 0.3322], ["Pb", "4e", 0.2485, 0.566, 0.4935], ["Pb", "4e", 0.4941, -0.0138, 0.6748], ["Cl", "4e", 0.0414, 0.1808, 0.0753], ["Cl", "4e", 0.2768, 0.152, 0.8102], ["Cl", "4e", 0.2712, 0.6859, 0.7212], ["Cl", "4e", 0.2825, 0.5418, 0.9985], ["Cl", "4e", 0.4569, 0.1676, 0.0966]], "relaxed_in": "r²SCAN+rVV10", "starting_structure": "a guess, made by putting other elements into another crystal's structure, and relaxing or resizing it with learned potentials"}, "notes_on_the_results": {"notes": ["VASP couldn't repeat G₀W₀ from r²SCAN. Its runs for the basis gave no result. GW on this cell needed more memory than we give it.", "On its main run's k-points VASP gives 5.62 eV and our DFT code 5.64. VASP's figure is set aside, since the two codes' PAW files differ in so small a basis."]}, "run_times": {"this_calculation": ["VASP, G₀W₀@r²SCAN quasiparticle energies with their ground state (32 atoms, 1 k-point, 2,160 bands, 100 eV screening cutoff): 41 min on 60 vCPUs (AMD EPYC).", "VASP, G₀W₀@r²SCAN quasiparticle energies with their ground state, out of memory (32 atoms, 1 k-point, 165 eV screening cutoff): 2.5 min on 60 vCPUs (AMD EPYC).", "Together these used 44 vCPU-hours."]}}